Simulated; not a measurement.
{"step": "CH3C(CH2)NC(CH2)NCH(CH2)CH2* → CH2CH(CH2)NC(CH2)NC(CH2)CH2* + H*", "face": "NiSi(010)", "about": "Part of a network of reactions for the thermal atomic layer deposition of NiSi on itself. The slab was cut from the crystal at rev-vdW-DF2's lattice (a = 5.156, b = 3.364, c = 5.600 Å), and is 6.7 Å thick, with its lowest 40% of atoms held and Ni and Si outermost. In rev-vdW-DF2 its surface energy is 16% above that of the lowest face that was tried, (111), at chemical potentials midway between those of the film's equilibria with its two neighbouring solids. In rev-vdW-DF2's tests of this slab with Cl, CO and an adatom, a finer k-mesh than the energies' moved an energy of adsorption by up to 0.01 eV (0.9%), a wider cell (where the site was the same) by 0.05 eV (3.9%), and more held layers by 0.03 eV (2.3%), where the percentages are of those energies' mean size. Large adsorbates in the wide cell also shift the top atoms sideways, by up to 0.5 Å, which those tests don't cover. ", "method": "Plane-wave PAW DFT in our DFT code. rev-vdW-DF2 made the structures and vibrations, from starts that learned potentials proposed, and r²SCAN+rVV10, optB88-vdW and RPBE are single points on those structures. optB88-vdW is close kin to rev-vdW-DF2, so their agreement shows little, and RPBE has no dispersion, so it binds large fragments too weakly. A star marks what is adsorbed. Each fragment is alone in its cell on a clean face, where a film that grows is crowded and rough. Energies are electronic, with no zero-point energy unless they say so. The slab is Ni60Si60, with its lowest 48 atoms held, in a cell of 1.73 nm² by 25 Å, with a dipole correction. Its k-mesh is 2×2 shifted for structures and 3×3 shifted for energies, which are extrapolated from a Gaussian smearing of 0.2 eV. Each energy had a search for lower electronic states. rev-vdW-DF2's also tested for a magnet, and the other methods have spin only where it found one. Wavenumbers are with the slab held still, so by the reduced mass the stretch of a bond to one of its atoms is too low, by up to about half where that atom is much the lighter. Reactants and products are each at their lowest found, and apart, from runs that aren't among those timed here. Atoms count as bonded within 1.22 times the sum of their covalent radii plus 0.1 Å, and hollows of different stacking aren't told apart.", "search": "The learned potential PET-MAD began 18 scans and 40 guesses with the bonds half made, and refined the lowest, which it also tried at 24 other places. Another learned potential climbed from 32 copies of the lowest tops. A second search began from a low pose of CH3C(CH2)NC(CH2)NCH(CH2)CH2* that DFT had relaxed. DFT tried 4 of the lowest paths, and a lower one may exist. Moves between sites and conformers are taken to be faster than the step. One calculator jumped between all these structures, which is the likely cause of any warning on its trajectory's energy.", "known_errors": ["Against 15 barriers of small molecules on Ru, Rh, Ir and NiAl, derived from measurements (three are those of functionals that match molecular beams, one of them RPBE), the mean absolute error was 0.41 eV (46% of the mean size) in rev-vdW-DF2, 0.50 (55%) in r²SCAN+rVV10, 0.35 (39%) in optB88-vdW and 0.16 (18%) in RPBE. On average rev-vdW-DF2 put the 7 from the gas 0.56 eV (77%) too low, the 5 splittings on the surface 0.29 eV (31%) too low and the 3 recombinations 0.28 eV (22%) too high. In rev-vdW-DF2, 29 differences between them of over 0.2 eV (0.87 on average) were 58% off, and 86% had the right sign. So rev-vdW-DF2 missed our pass mark (0.2 eV and 25%, with differences under 50% off and 85% right in sign). RPBE met it. Trends between faces are barely tested. No measured case had a halogen, a precursor or a large ligand, or was on Mo or a silicide.", "A random 162 steps were searched again on PET-MAD alone, about three times as hard and from another seed. In rev-vdW-DF2 its top was over 0.1 eV lower (about 14% of a typical barrier) in 24, and that much higher in 11. Only 10 of the lower ones were converged saddles that lead to the products, and those were at most 0.5 eV lower.", "As a test of the program alone, VASP made r²SCAN+rVV10 single points on the same structures for 1099 steps of smaller fragments without spin. Its barriers differed from our DFT code's by a mean 0.004 eV (0.6% of their mean size), and by at most 0.03."], "outcome": "The top is a saddle that was converged on DFT's forces, with a negative curvature along its mode. DFT relaxations from its two sides gave the structures before and after it. Those could stop at 0.05 eV/Å, so either may be a shelf and no true minimum.", "top_above_the_reactants_eV": {"rev-vdW-DF2": 0.68, "r²SCAN+rVV10": 0.68, "optB88-vdW": 0.75, "RPBE": 0.88, "range": "0.20 eV, 27% of their mean size (0.07 eV without RPBE)"}, "reaction_energy_eV": {"rev-vdW-DF2": -0.16, "r²SCAN+rVV10": -0.32, "optB88-vdW": -0.14, "RPBE": 0.05, "range": "0.37 eV, 221% of their mean size (0.18 eV without RPBE)", "signs": "differ, but only by RPBE's"}, "rates": {"about": "By transition-state theory, at kT/h over the highest in free energy of the top and the two sides, with no tunnelling, diffusion or count of equivalent paths. Where two fragments meet, a constant is per site, and is to be multiplied by both coverages. The adsorbate's atoms vibrate harmonically on a rigid slab, with imaginary modes and those under 50 cm⁻¹ raised to that, which understates the entropy of what is loosely bound.", "°C": [200, 300, 400], "forward": {"rev-vdW-DF2_zero_point_change_to_the_top_eV": -0.15, "rev-vdW-DF2_prefactor_over_the_top_at_300_°C_per_s": "4.8e+11", "log10_rate_constant_per_s": {"rev-vdW-DF2": [6.0, 7.0, 7.7], "r²SCAN+rVV10": [6.0, 7.0, 7.7], "optB88-vdW": [5.2, 6.3, 7.1], "RPBE": [3.8, 5.2, 6.2], "range": [2.2, 1.8, 1.5], "range_without_RPBE": [0.8, 0.7, 0.6]}}, "backward": {"rev-vdW-DF2_zero_point_change_to_the_top_eV": -0.06, "rev-vdW-DF2_prefactor_over_the_top_at_300_°C_per_s": "8.4e+12", "log10_rate_constant_per_s": {"rev-vdW-DF2": [4.6, 6.1, 7.1], "r²SCAN+rVV10": [2.9, 4.7, 5.9], "optB88-vdW": [4.0, 5.6, 6.7], "RPBE": [4.7, 6.2, 7.2], "range": [1.8, 1.5, 1.3], "range_without_RPBE": [1.7, 1.4, 1.2]}}}, "in_rev-vdW-DF2": {"apart": {"CH3C(CH2)NC(CH2)NCH(CH2)CH2*": "C to 1 Si (×2); N to 1 Si (×2); C to 1 Ni (×2)", "CH2CH(CH2)NC(CH2)NC(CH2)CH2*": "C to 1 Si (×2); C to 1 Ni (×3); N to 1 Si (×2)", "H*": "H to 1 Si"}, "along_the_path": {"before": {"eV_against_the_top_on_the_structures_mesh": -0.69, "parting_C5–H6_Å": 1.11, "bonded": "C to 1 Si (×2); N to 1 Si (×2); C to 1 Ni (×2)"}, "top": {"eV_against_the_top_on_the_structures_mesh": 0.0, "parting_C5–H6_Å": 1.54, "bonded": "C to 1 Si (×2); H to 1 Ni; N to 1 Si (×2); C to 1 Ni (×2)"}, "after": {"eV_against_the_top_on_the_structures_mesh": -0.19, "parting_C5–H6_Å": 2.14, "bonded": "C to 1 Si (×2); H to 2 Ni; N to 1 Si (×2); C to 1 Ni (×2)"}}, "at_the_top": {"bonds_to_the_slab_Å": {"C1–Si(s)": [1.95], "H6–Ni(s)": [1.66], "N9–Si(s)": [1.83], "C11–Ni(s)": [2.21], "N14–Si(s)": [1.81], "C17–Si(s)": [1.92], "C20–Ni(s)": [2.02]}, "own_bonds_Å": {"C1–C4": 1.49, "C4–C5": 1.42, "C4–N9": 1.36, "N9–C10": 1.44, "C10–C11": 1.4, "C10–N14": 1.36, "N14–C15": 1.49, "C15–C17": 1.54, "C15–C20": 1.53}, "bader_charge_e": -2.69, "bader_charges_e": {"C1": -0.58, "C4": 0.45, "C5": -0.11, "N9": -1.42, "C10": 0.76, "C11": -0.13, "N14": -1.4, "C15": 0.33, "C17": -0.65, "C20": -0.2}, "work_function_eV": {"clean": 5.02, "with_it": 4.28}, "d_band_centre_of_the_bonded_atoms_when_clean_eV": -1.77, "largest_move_of_a_slab_atom_Å": 0.52, "wavenumbers_cm-1": "944i 143 149 162 178 225 252 272 289 341 354 374 404 434 444 458 474 528 582 601 618 634 671 688 691 717 726 804 817 863 892 917 941 979 981 1010 1011 1029 1036 1086 1111 1133 1160 1231 1252 1281 1294 1340 1364 1387 1393 1406 1413 1437 1477 2858 2930 2935 2960 2971 2998 3022 3026 3056 3104 3158", "structure_Å": "C1 0.00 0.00 1.79; H2 -0.62 0.91 1.84; H3 0.80 0.04 2.55; C4 -0.82 -1.24 1.94; C5 -0.21 -2.46 2.33; H6 -0.11 -3.41 1.12; H7 0.76 -2.39 2.83; H8 -0.87 -3.24 2.73; N9 -2.11 -1.13 1.51; C10 -3.22 -1.98 1.83; C11 -4.38 -1.29 2.19; H12 -4.26 -0.30 2.65; H13 -5.26 -1.85 2.50; N14 -3.10 -3.31 1.60; C15 -3.92 -4.35 2.28; H16 -3.86 -4.12 3.36; C17 -5.42 -4.39 1.91; H18 -5.81 -5.37 2.26; H19 -5.99 -3.64 2.48; C20 -3.23 -5.68 1.99; H21 -3.86 -6.52 2.32; H22 -2.26 -5.73 2.53; Si(s) 0.82 -0.23 0.04; Ni(s) 0.91 -2.58 0.12; Si(s) -2.62 -0.36 -0.06; Ni(s) -4.87 -0.70 0.12; Si(s) -2.56 -3.96 0.00; Si(s) -6.06 -4.21 0.11; Ni(s) -2.68 -6.18 0.11"}}, "notes": ["Whatever has over nine atoms other than H is in a wider cell than the rest. Each energy is taken against its own cell's clean slab."], "run_times": ["a search for a fragment's poses with the learned potential PET-MAD (142 atoms): 2,394 s on 16 vCPUs (Intel Xeon).", "a search for a step's saddles with the learned potential PET-MAD, 2 runs (142 atoms): 2,016 to 2,215 s each on 16 vCPUs (Intel Xeon).", "rev-vdW-DF2 search for a saddle and its ends in our DFT code, with the learned potential PET-MAD choosing the steps, 2 runs (142 atoms): 968 to 3,743 s each on 16 vCPUs (AMD EPYC, Intel Xeon).", "rev-vdW-DF2 relaxation of a slab in our DFT code (120 atoms): 128 s on 16 vCPUs (Intel Xeon).", "rev-vdW-DF2 single point on a slab in our DFT code, with a search for lower electronic states, 2 runs (120 atoms): 95 to 746 s each on 16 vCPUs (Intel Xeon).", "r²SCAN+rVV10 single point on a slab in our DFT code, with a search for lower electronic states, 2 runs (120 to 142 atoms): 381 to 472 s each on 16 vCPUs (Intel Xeon).", "optB88-vdW single point on a slab in our DFT code, with a search for lower electronic states, 2 runs (120 to 142 atoms): 124 to 227 s each on 16 vCPUs (AMD EPYC, Intel Xeon).", "RPBE single point on a slab in our DFT code, with a search for lower electronic states, 2 runs (120 to 142 atoms): 99 to 119 s each on 16 vCPUs (AMD EPYC, Intel Xeon).", "searches for saddles and their ends with a learned potential, and not DFT (142 atoms): 26 s on one shared H100.", "a run of our DFT code that needed more memory (142 atoms): 458 s on 16 vCPUs (AMD EPYC).", "rev-vdW-DF2 single point on a slab in our DFT code, with a search for lower electronic states (142 atoms): 355 s on 32 vCPUs (AMD EPYC).", "rev-vdW-DF2 force constants of an adsorbate by finite differences in our DFT code, 4 runs (142 atoms): 944 to 1,243 s each on 16 vCPUs (AMD EPYC, Intel Xeon)."]}